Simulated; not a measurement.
{"formula": "BaAg2BSe4", "space_group": "I-42m", "property": "electric field gradients and quadrupole couplings", "method": {"name": "r²SCAN", "program": "dft", "known_error": "In our tests on 74 crystals, 83 quadrupole couplings of various elements lay typically 10% from the measured ones, and within 25% four times in five, though small ones can be far off."}, "notes": ["The gradients are for atoms at rest. Vzz is the tensor's principal value of largest size. A coupling is the size of eQVzz/h, for the isotope's tabulated quadrupole moment Q (Stone, IAEA, INDC(NDS)-0833, 2021)."], "caution": "Some of these results are doubtful; see the notes after them.", "structure": {"cell": {"a": 6.865, "c": 8.007}, "sites": [["Ag", "4d", 0, 0.5, 0.25], ["Ba", "2a", 0, 0, 0], ["B", "2b", 0, 0, 0.5], ["Se", "8i", 0.1785, 0.1785, 0.3603]], "relaxed_in": "r²SCAN", "starting_structure": "a calculated one from the Alexandria database"}, "values": {"sites": {"Ag": {"Vzz_1e21_V_per_m2": 7.04, "asymmetry": 0.0}, "Ba": {"Vzz_1e21_V_per_m2": -1.83, "asymmetry": 0.0, "isotope": "137Ba", "quadrupole_coupling_size_MHz": 10.5, "highest_NQR_line_MHz": 5.23}, "B": {"Vzz_1e21_V_per_m2": 0.21, "asymmetry": 0.0, "Vzz_axis": "along c", "isotope": "11B", "quadrupole_coupling_size_MHz": 0.207, "highest_NQR_line_MHz": 0.104}, "Se": {"Vzz_1e21_V_per_m2": -25.8, "asymmetry": 0.21}}}, "ground_state": {"method": "r²SCAN", "program": "dft", "energy_above_hull_meV_per_atom": 4, "magnetic_order": "none"}, "notes_on_the_results": {"notes": ["By Löwdin's projections, B's p orbital along the axis of Vzz holds 0.76 electrons, and the two across it 0.79 each on average. These counts move charge from anions to cations, so they compare only between sites with like neighbours, and to about 0.03 electron. In our tests an imbalance of under 0.2 electron followed the gradient poorly.", "At Ag, Ba and Se, a coarser mesh of k-points may change the gradient by up to a quarter, or by 0.04 × 10²¹ V/m² where it is small."]}, "run_times": {"this_property": ["r²SCAN single point with electric field gradients (8 atoms, 13×13×13 k-mesh): 24 s on 16 vCPUs (AMD EPYC).", "r²SCAN single point with electric field gradients (8 atoms, 10×10×10 k-mesh): 23 s on 4 vCPUs (AMD EPYC).", "r²SCAN single point (8 atoms, 8×8×8 k-mesh): 38 s on 4 vCPUs (AMD EPYC).", "Together these used 10 vCPU-minutes."]}}